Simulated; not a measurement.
{"film": "amorphous In–Ga–Zn oxide (In:Ga:Zn = 1:3:2)", "defect": "one added H", "method": "Plane-wave PAW DFT in VASP 6.6.1, with the potentials In_d, Ga_d_GW, Zn, O and H, at 450 eV, in a periodic amorphous cell of about 72 metal atoms, made self-consistent at the one k-point (¼, ¼, ¼). Each run begins with a rough one in PBEsol, which in a charged cell gives a BRMIX warning, as it starts from neutral atoms. Every run is a single point at a structure that r²SCAN relaxed in our DFT code, in a cell that a learned potential had quenched. A defect's structure is a minimum from a search about one site. It needn't be the lowest there, nor its charge the stable one. The cell has one defect for about 100 O, and a uniform background cancels any charge. Its O are matched to the perfect film's by the least movement, which also names any vacant site, and a distance from the defect is from the nearest of that site and its H. r²SCAN and LAK are meta-GGAs, and HSE06 is a screened hybrid. A quadrupole coupling, as NMR sees it, is C_Q = eQV_zz/h, where V_zz is the largest principal value in size of the electric field gradient at the nucleus, with the atoms at rest and no spin. η is that tensor's asymmetry, from 0 to 1, and near 1 the sign of C_Q means little. Q is 2.85783 for ²H, −25.58 for ¹⁷O, 772 for ¹¹⁵In, 107 for ⁷¹Ga and 122 for ⁶⁷Zn, in mb (Pyykkö, Mol. Phys. 116, 1328, 2018), the last good to 8%. The cores are frozen, so their polarisation is left out. The atoms described are any H, any hydroxyl's O, the nearest metal to any H on metal and, where electrons are trapped, the nearby metal or pair of metals whose spheres gain most s electrons in r²SCAN. Beside an H, those must also match the metals that hold the electrons in our DFT code. If that leaves no O or no metal, the most changed one is added, which is that within 4 Å whose 1s level the defect moves most, up or down. In, Ga and Zn count as bonded to O within 2.65, 2.35 and 2.5 Å, and to H within 2.45, 2.2 and 2.25, and H to O within 1.3.", "film's_making": "The film is modelled by 8 cubic, periodic and stoichiometric cells of 168 atoms, with no surface and no hydrogen of their own. A learned potential cooled each from a melt, at 10 K/ps from 1,900 to 700 K, at no pressure. r²SCAN relaxed the cells to zero pressure, though a cube keeps a shear stress of about 1 GPa, and aged them: it put a vacancy (neutral, and +2) or a proton at each O, or a hydride beside each metal atom, relaxed, undid that and relaxed again, and kept any form that was over 0.04 eV lower with no O–O or metal–metal bond. A wider search can still find lower ones. A sputtered or ALD film isn't made so, and its structure may differ.", "known_errors": "Against PySCF's r²SCAN with all electrons in 11 small molecules, the gradients at In, Ga and Zn were on average 10 to 12% too small with the usual potentials, and 2 to 4% with semicore ones, which free the next s and p shells. With either they were about 4% too small at O, and 3% too large at H. In four cells of amorphous InGaZnO₄, semicore potentials raised In's by 10%, Ga's by 9% and Zn's by 4%. No value here is corrected for that. In five defects' cells with the usual potentials, a cutoff of 600 eV or four k-points moved an element's in r²SCAN by under 1% on average. No larger cell was tried, and no second code has repeated a film.", "lab_check": "Against seven measured couplings of Zn, Ga and O in crystalline oxides and hydroxides, r²SCAN's median miss was 20%, which misses our bar of 15%, LAK's 20% and HSE06's 18%. r²SCAN's were 20 to 26% too small at three Ga, 43% at the one Zn, and up to 17% too large at three O. With semicore potentials, which we tried afterwards, its median miss was 18%. We found none at In or H, or in a film.", "series": "Quadrupole couplings: added H atoms in amorphous In–Ga–Zn oxide (In:Ga:Zn = 1:3:2)", "cell": {"name": "cell 8, site 142", "atoms_with_no_defect": "In12 Ga36 Zn24 O96", "side_Å": 12.84, "film's_density_g/cm³": 5.48}, "charge": "−1", "hydrogen_is": "H on metal", "atoms_within_4_Å_of_the_defect_or_described_below,_by_their_numbers_in_this_cell,_xyz_in_Å": "H 168: 0.00 0.00 0.00; Ga 24: -1.24 1.10 0.61; In 10: 1.62 -0.59 -0.83; O 84: -0.39 2.50 -0.22; O 103: -2.71 0.05 0.12; O 139: 0.21 -2.62 -0.75; O 142: -0.13 -1.90 2.01; O 91: -0.94 1.04 2.48; O 95: 2.32 1.50 -0.99; O 93: 2.65 -0.81 0.97; Ga 39: 1.44 2.75 0.11; O 85: -1.60 -0.53 -2.77; Ga 42: -1.11 -0.71 3.05; Ga 16: -0.69 -3.19 0.75; Ga 41: 1.73 -1.87 2.18; O 77: 1.57 -0.46 -2.93; Zn 66: -1.03 -2.25 -2.27; Zn 57: -0.09 0.30 -3.71; O 167: 1.87 2.66 1.85; Ga 14: -3.33 -1.38 1.09; O 117: -2.66 2.58 1.00; O 123: -2.47 -2.93 0.46", "about_this_form": ["This form came from a search for H on metal, which usually isn't the lowest at this charge: in r²SCAN a hydroxyl beside a metal–metal bond is often lower.", "The film doesn't go back once this defect is undone, so its changes include a lasting rearrangement."], "nuclei": [{"nucleus": "²H of atom 168", "is": "an H on metal", "neighbours_(and_how_many_O_each_metal_has)": "Ga at 1.77 Å (4 O), In at 1.91 Å (4 O); nearest O at 2.54 and 2.71 Å", "C_Q_MHz": {"r²SCAN": 0.072, "LAK": 0.074, "HSE06": 0.075}, "η": {"r²SCAN": 0.07, "LAK": 0.07, "HSE06": 0.06}}, {"nucleus": "¹⁷O of atom 117", "is": "the most changed O within 4 Å", "neighbours_(and_how_many_O_each_metal_has)": "Ga at 1.88 Å (5 O), Zn at 1.99 Å (4 O), Ga at 2.09 Å (4 O), In at 2.24 Å (6 O)", "from_the_defect_Å": 3.84, "in_the_perfect_film": "Ga at 1.86 Å (4 O), Ga at 1.90 Å (4 O), Zn at 2.18 Å (4 O), In at 2.45 Å (6 O)", "moved_from_there_Å": 0.34, "in_the_perfect_film_in_r²SCAN": {"C_Q_MHz": 2.04, "η": 0.95}, "C_Q_MHz": {"r²SCAN": 2.87, "LAK": 2.74, "HSE06": 2.93}, "η": {"r²SCAN": 0.59, "LAK": 0.56, "HSE06": 0.66}}, {"nucleus": "⁷¹Ga of atom 24", "is": "the nearest metal to an H on metal", "neighbours": "O at 1.84, 1.87, 1.89 and 2.09 Å; H at 1.77 Å; nearest metal Zn at 2.93 Å", "from_the_defect_Å": 1.77, "in_the_perfect_film": "O at 1.79, 1.84, 1.89 and 1.90 Å; nearest metal Zn at 2.88 Å", "moved_from_there_Å": 0.15, "in_the_perfect_film_in_r²SCAN": {"C_Q_MHz": -21.5, "η": 0.84}, "C_Q_MHz": {"r²SCAN": -18.2, "LAK": -18.2, "HSE06": -19.1}, "η": {"r²SCAN": 0.42, "LAK": 0.43, "HSE06": 0.45}}], "other_atoms_within_4_Å": {"columns": "the atom (and its neighbours), its distance from the defect in Å, C_Q in MHz in the perfect film in r²SCAN, the same here in r²SCAN, LAK and HSE06, and η here in r²SCAN", "rows": ["In 10 (4 O and 1 H, was 6 O) 1.91 -300 -273 -270 -293 0.15", "O 84 (Ga3, was InGa2) 2.54 5.37 3.54 3.24 3.76 0.45", "O 103 (Ga2Zn) 2.71 4.06 3.90 -3.71 -4.05 0.99", "O 139 (InGaZn2) 2.74 -2.15 -1.91 -1.78 -2.04 0.69", "O 142 (Ga3) 2.77 6.03 6.33 5.98 6.51 0.19", "O 91 (InGa2) 2.84 3.82 3.97 3.72 4.14 0.17", "O 95 (InGa2) 2.94 4.63 5.23 4.88 5.42 0.54", "O 93 (InGa2) 2.94 5.49 5.54 5.18 5.79 0.42", "Ga 39 (4 O) 3.10 20.5 -23.2 -23.2 -24.4 0.64", "O 85 (InZn2) 3.24 5.43 5.43 5.09 5.61 0.51", "Ga 42 (4 O) 3.32 -8.9 -9.4 -9.2 -9.6 0.33", "Ga 16 (4 O) 3.35 14.9 13.9 13.9 14.3 0.63", "Ga 41 (4 O) 3.35 -14.9 -15.8 -15.6 -16.5 0.47", "O 77 (InGaZn) 3.35 4.75 4.81 4.63 4.96 0.43", "Zn 66 (4 O) 3.36 34.0 32.6 33.2 33.1 0.59", "Zn 57 (4 O) 3.72 24.6 22.8 23.2 23.3 0.59", "O 167 (InGaZn) 3.74 -5.19 -5.34 -5.03 -5.51 0.87", "Ga 14 (4 O) 3.76 -18.9 -16.5 -16.5 -17.1 0.63", "O 123 (InGa2) 3.86 5.12 5.11 4.74 5.38 0.30"]}, "run_times": ["r²SCAN ground state, with core levels and field gradients, in VASP, 2 runs (168 to 169 atoms): 548 to 898 s each on 16 vCPUs (AMD EPYC, Intel Xeon).", "LAK ground state, with core levels and field gradients, in VASP (169 atoms): 764 s on 16 vCPUs (Intel Xeon).", "HSE06 ground state, with core levels and field gradients, in VASP (169 atoms): 3,639 s on 16 vCPUs (AMD EPYC)."]}